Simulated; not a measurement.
{"formula": "ScSi2", "space_group": "C2/m", "property": "plasma frequency and Fermi velocity", "method": {"name": "r²SCAN", "program": "The DFT code and BoltzTraP2 26.3.1", "known_error": "In our tests on 28 metals, its plasma frequencies missed the measured ones by 13% in the median and were mostly too high, most of all in the magnets Fe and FeSn, at 1.7 and 2.6 times the measured."}, "notes": ["BoltzTraP2 interpolated the bands from 4450 irreducible k-points. The sums over the Fermi surface are at 300 K, without spin–orbit coupling. The plasma frequency is Drude's, unscreened. All electrons are taken to have one mean free path λ, which isn't calculated. Correlations that make electrons heavier are left out."], "caution": "The crystal's structure or ground state is in some doubt; see the notes after the results.", "structure": {"cell": {"a": 9.714, "b": 3.782, "c": 5.874, "beta": 103.99}, "sites": [["Sc", "4i", 0.1701, 0, 0.2128], ["Si", "4i", 0.1075, 0, 0.6525], ["Si", "4i", 0.4436, 0, 0.1503]], "relaxed_in": "r²SCAN", "starting_structure": "a calculated one from the Alexandria database"}, "values": {"plasma_frequency_eV": 2.62, "rms_fermi_velocity_1e5_m_per_s": 4.22, "resistivity_times_mean_free_path_1e-16_ohm_m2": 33.3, "lowest_plasma_frequency_eV": 2.41, "highest_plasma_frequency_eV": 2.93, "resistivity_times_mean_free_path_along_best_axis_1e-16_ohm_m2": 26.8, "resistivity_times_mean_free_path_along_worst_axis_1e-16_ohm_m2": 39.8}, "ground_state": {"method": "r²SCAN", "program": "dft", "energy_above_hull_meV_per_atom": 103, "magnetic_order": "none"}, "notes_on_the_results": {"notes": ["The plasma frequency is 2.93 eV along b, 2.47 at 11° from [10−1] and 2.41 at 18° from [101], with a root mean square of 2.62. On their own k-mesh, these sums have 0.26 states per eV and atom at the Fermi level.", "The resistivity times λ is 26.8 × 10⁻¹⁶ Ω m² along b, 36.1 at 15° from a and 39.8 at 15° from the normal to the ab plane, with a harmonic mean of 33.3.", "The remaining notes are on the crystal's structure and ground state.", "Another structure of this formula, one built by analogy with a form of ScGe₂, in space group Cmcm, lies 29 meV per atom below the crystal."]}, "run_times": {"this_property": ["r²SCAN single point with band energies, 8 runs (6 atoms, 480 k-points): from 6 s (bands at 216 k-points) to 15 s (bands at 2,225 k-points) on 16 vCPUs (AMD EPYC), summing to 85 s.", "BoltzTraP2, band interpolation and Boltzmann transport, 3 runs (6 atoms, 4 bands): from 3 s (216 irreducible k-points) to 12 s (1,614 irreducible k-points) on 4 vCPUs (AMD EPYC), summing to 19 s.", "BoltzTraP2, band interpolation and Boltzmann transport (6 atoms, 4 bands, 4,450 irreducible k-points): 37 s on 32 vCPUs (AMD EPYC).", "Together these used 44 vCPU-minutes."]}}